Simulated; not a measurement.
{"formula": "BaTm2ZnO5", "space_group": "Pnma", "property": "the electronic and static permittivities, Born charges and optical vibrations at Γ", "method": {"name": "the dielectric response, starting from the crystal as relaxed in r²SCAN+D4", "program": "our DFT code", "run_in": "r²SCAN+D4", "as_run": ["Our DFT code calculated the response to a field by perturbation theory in r²SCAN, and the vibrations at Γ from displacements in r²SCAN+D4, for the relaxed crystal."], "by_quantity": ["birefringence: r²SCAN, of the electrons alone, at long wavelengths; in size", "electronic permittivity: r²SCAN", "refractive index: r²SCAN, of the electrons alone, at long wavelengths"], "in_general": "Perturbation theory gives the electronic permittivity and, except in most magnets, the Born charges. Where it can't take the ground state's functional, another stands in. Harmonic vibrations give the ions' part. Against measurements, r²SCAN's electronic permittivity was typically 5% off (HSE06's 2%), at worst 31% high or 66% low, and the top frequency 3%. Across 120 crystals, r²SCAN's static permittivity was typically 4% off below 20, and 21% above. Our DFT code gives the electrons' response and force constants. A repeat uses VASP. Our own scripts take slopes where runs give only forces or Berry phases, impose symmetry and sum rules, find the modes, and apply Gonze and Lee's formulas.", "caveats": ["Our PAW files hold the 4f electrons of Tm in the core, as those of a trivalent ion, so its 4f moments and levels are left out unless a method treats that shell by name."]}, "notes": ["Our DFT code calculated the response to a field by perturbation theory in r²SCAN, and the vibrations at Γ from displacements in r²SCAN+D4, for the relaxed crystal."], "structure": {"cell": {"a": 12.14, "b": 5.628, "c": 6.951}, "sites": [["Ba", "4c", 0.1007, 0.25, 0.0781], ["Tm", "4c", 0.2079, 0.25, 0.6213], ["Tm", "4c", 0.4256, 0.25, 0.9012], ["Zn", "4c", 0.349, 0.25, 0.309], ["O", "4c", 0.398, 0.25, 0.5787], ["O", "8d", 0.0657, 0.5005, 0.6642], ["O", "8d", 0.2245, 0.5004, 0.3617]], "relaxed_in": "r²SCAN+D4", "starting_structure": "a measured one from the Crystallography Open Database"}, "values": {"electronic_permittivity": "4.18 (in r²SCAN)", "static_permittivity": 17.8, "refractive_index": "2.044 (in r²SCAN)", "birefringence": "0.017 (in r²SCAN)", "lowest_optical_vibration_at_Γ_in_cm⁻¹": 56, "highest_vibration_at_Γ_without_the_longitudinal_shift_in_cm⁻¹": 624, "highest_vibration_at_Γ_with_the_longitudinal_shift_in_cm⁻¹": 624}, "notes_on_the_results": {"notes": ["Electronic permittivity ε∞, with the ions held: 4.21 along a, 4.18 along b and 4.14 along c, with a mean of 4.18. Well below the gap and above the vibrations, the mean gives a refractive index of 2.044, and the birefringence is 0.017.", "Born charges in e, as means over directions, with their range over an element's sites: Ba +2.78, Tm +3.66 to +3.77, Zn +2.06, O −2.48 to −2.41.", "Static permittivity, with the ions free and the cell held: 16.9 along a, 19.0 along b and 17.5 along c, with a mean of 17.8. Of the 13.6 that the ions add to the mean, 1.98 comes from the vibration at 284 cm⁻¹ (kinetic energy 80% O and 12% Tm), 1.78 from that at 229 cm⁻¹ (89% O) and 1.61 from that at 299 cm⁻¹ (80% O and 16% Zn). The lowest vibration that adds 0.1 or more is at 76 cm⁻¹ (68% Ba and 28% Tm), and adds 0.10. The polar vibrations' mean frequency, weighted by what each adds and taken over inverse squares, is 183 cm⁻¹.", "Optical vibrations at Γ, without the longitudinal shift, run from 56 to 624 cm⁻¹, and number 105. The lowest one's kinetic energy is 54% Tm, 21% Ba and 16% O, and the highest one's 99% O. With the field that a long polar wave brings, the polar vibrations reach 622 cm⁻¹ at most, so the highest frequency is still the 624 of one that isn't polar."]}, "run_times": {"this_calculation": ["Our DFT code, r²SCAN+D4 finite-difference Γ-point phonons with their ground state (36 atoms, 24 k-points): 12 min on 16 vCPUs (Intel Xeon).", "Our DFT code, r²SCAN DFPT permittivity and Born charges with their ground state (36 atoms, 24 k-points, 96-point k-mesh for the field's response in a reduced basis): 5.3 min on 16 vCPUs (AMD EPYC).", "Together these used 4.5 vCPU-hours."]}}